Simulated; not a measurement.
{"formula": "Lu2SiO5", "space_group": "C2/c", "property": "Seebeck coefficient against doping and temperature", "of": {"carriers": "electrons"}, "method": {"name": "Boltzmann equation at a constant relaxation time, on r²SCAN's bands with spin–orbit coupling", "program": "The DFT code and BoltzTraP2 26.3.1", "known_error": "In our only tests with gaps over 1 eV in r²SCAN, on three oxides and TiCoSb, whose gaps reach 2.2 eV, it fell short of all 14 measured coefficients, typically by a third. Our checks add no k-points between the lines that a note describes, so a value can occasionally be off by several times what they show, above all where many bands cross near an edge, as in a supercell."}, "notes": ["Each mass is that of one parabolic band with as many electrons and the same conductivity or Seebeck coefficient.", "The values without an axis are for grains of all orientations side by side. In so low a symmetry the axes are the conductivity's principal ones, which are found anew at each doping and temperature.", "While one sign of carrier conducts, the coefficient depends on how the relaxation time changes with energy, and not on its length. The second set of values has scattering in proportion to the density of states, which in doped crystals missed measurements by more, nearly always falling short, and sometimes had the wrong sign.", "The highest power factor is sought among the dopings of 10¹⁷ to 10²¹ per cm³ that give the coefficient the carriers' own sign, and leave the Fermi level within 0.5 eV of the gap.", "Doping only moves the Fermi level in the static crystal's bands, which is crude at 10²¹ per cm³. Phonon drag and polarons are left out, and whether the crystal can be so doped or so heated isn't calculated.", "The remaining notes are on the crystal's structure and ground state.", "The gap in r²SCAN is typically 20 to 30% too narrow, by our tests."], "caution": "Some of these results are doubtful; see the notes after them.", "values": {"net_doping_per_cm3": [1e+18, 1e+19, 1e+20, 1e+21], "seebeck_coefficient_microvolt_per_K": {"300 K": [-397, -207, -66, null], "600 K": [-488, -292, -120, null], "900 K": [-541, -345, -162, null]}, "seebeck_coefficient_with_scattering_by_density_of_states_microvolt_per_K": {"300 K": [-352, -166, -40, null], "600 K": [-439, -245, -81, null], "900 K": [-489, -293, -114, null]}, "seebeck_coefficient_by_axis_microvolt_per_K": {"best conducting": {"300 K": [-397, -207, -66, null], "600 K": [-488, -293, -121, null], "900 K": [-543, -346, -164, null]}, "second": {"300 K": [-397, -207, -66, null], "600 K": [-488, -293, -120, null], "900 K": [-542, -345, -162, null]}, "third": {"300 K": [-397, -207, -65, null], "600 K": [-487, -292, -119, null], "900 K": [-539, -343, -159, null]}}, "conductivity_over_relaxation_time_1e18_per_ohm_m_s": {"300 K": [0.058, 0.58, 5.4, null], "600 K": [0.056, 0.56, 5.3, null], "900 K": [0.053, 0.53, 5.1, null]}, "conductivity_over_relaxation_time_by_axis_1e18_per_ohm_m_s": {"best conducting": {"300 K": [0.059, 0.59, 5.5, null], "600 K": [0.057, 0.56, 5.4, null], "900 K": [0.054, 0.54, 5.2, null]}, "second": {"300 K": [0.058, 0.57, 5.4, null], "600 K": [0.056, 0.55, 5.3, null], "900 K": [0.053, 0.53, 5.1, null]}, "third": {"300 K": [0.058, 0.57, 5.4, null], "600 K": [0.055, 0.55, 5.2, null], "900 K": [0.053, 0.52, 5.0, null]}}, "fermi_level_above_the_conduction_band_bottom_eV": {"300 K": [-0.05, 0.02, 0.16, null], "600 K": [-0.16, -0.04, 0.14, null], "900 K": [-0.3, -0.11, 0.12, null]}, "conductivity_mass_in_electron_masses": {"300 K": [0.48, 0.49, 0.52, null], "600 K": [0.51, 0.51, 0.53, null], "900 K": [0.53, 0.53, 0.55, null]}, "seebeck_mass_in_electron_masses": {"300 K": [0.47, 0.47, 0.48, null], "600 K": [0.48, 0.48, 0.49, null], "900 K": [0.48, 0.48, 0.49, null]}, "highest_power_factor_over_relaxation_time_1e10_W_per_m_K2_s": {"300 K": 2.8, "600 K": 7.7, "900 K": 13}, "doping_at_that_power_factor_per_cm3": {"300 K": 3e+19, "600 K": 8e+19, "900 K": 1e+20}, "seebeck_coefficient_at_that_power_factor_microvolt_per_K": {"300 K": -133, "600 K": -137, "900 K": -143}, "gap_of_these_bands_eV": 4.9}, "structure": {"cell": {"a": 14.256, "b": 6.641, "c": 10.225, "beta": 122.16}, "sites": [["Lu", "8f", 0.0371, 0.2438, 0.4675], ["Lu", "8f", 0.1408, 0.1225, 0.8371], ["Si", "8f", 0.1823, 0.4076, 0.3067], ["O", "8f", 0.0177, 0.0969, 0.8976], ["O", "8f", 0.0889, 0.4918, 0.1367], ["O", "8f", 0.1203, 0.2108, 0.325], ["O", "8f", 0.2018, 0.1502, 0.6769], ["O", "8f", 0.202, 0.4281, 0.9367]], "relaxed_in": "r²SCAN", "starting_structure": "a measured one from the Crystallography Open Database"}, "ground_state": {"method": "r²SCAN", "program": "dft", "energy_above_hull_meV_per_atom": 0, "magnetic_order": "none"}, "notes_on_the_results": {"notes": ["The bands have a gap of 4.90 eV, against a gap of 5.02 eV without spin–orbit coupling.", "Within 0.3 eV of their bottom, the conduction bands have minima at Γ (one valley).", "The sums count the calculated bands' states within 1.2 eV of the band edges, with BoltzTraP2's limit on the Fermi function's argument (fd._FD_XMAX) set to 60. For the second set, our script finds the mean squared velocity at each energy in bins of 0.005 meV, on up to eight randomly shifted k-meshes.", "BoltzTraP2 interpolated the bands from 486 k-points that symmetry leaves distinct, and misses further points near the edges by about 1 meV. The crystal's lattice planes lie up to 8.7 Å apart, so each k-point near a band edge was put on a line of 12 across the zone, at right angles to those planes. As a check, the sums were repeated with lines of half as many, and with a Fourier series that is smoother from one line to the next, each time with other random shifts. That changes the given tables of Seebeck coefficients and conductivities by 3% or less, with a coefficient's size taken as at least 86 μV/K and at most 500.", "A null Seebeck coefficient at one doping is where the Fermi level would lie over 0.5 eV beyond the gap, which wasn't calculated.", "The remaining notes are on the crystal's structure and ground state.", "An estimate puts this formula's other structure higher. It rests on a stored DFT result in the DFT code's r²SCAN."]}, "run_times": {"this_property": ["r²SCAN+SOC single point with band energies, 6 runs (32 atoms, 30 k-points): from 53 s (bands at 14 k-points) to 5.7 min (bands at 122 k-points) on 16 vCPUs, summing to 15 min.", "BoltzTraP2, band interpolation and Boltzmann transport, 3 runs (32 atoms, 39 bands): from 33 s (486 irreducible k-points) to 39 s (285 irreducible k-points) on 4 vCPUs (AMD EPYC), summing to 1.8 min.", "BoltzTraP2, band interpolation and search for valleys (32 atoms, 39 bands, 127 irreducible k-points): 2 s on 4 vCPUs (AMD EPYC).", "Together these used 4.1 vCPU-hours."]}}